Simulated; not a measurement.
{"formula": "CeOs4Sb12", "space_group": "Im-3", "property": "Bader charges", "method": {"name": "r²SCAN, with Bader's analysis of the density", "program": "our DFT code", "known_error": "In our tests on over 100 crystals, our DFT code's and VASP's mean charges of an element differed by 0.01 e in the median, and by about 0.3 e at most, in perchlorates, where our DFT code's match a calculation with all the electrons."}, "notes": ["A Bader charge is not an oxidation state: in a salt it's usually smaller, and in an alloy it also counts how the atoms share the space.", "Our own script averages the atoms' charges, and gives any maximum of the density on a bond between two like atoms of a non-metal or metalloid to those atoms.", "Electrons between the atoms, as in an electride, count as an atom's unless the density has a maximum there.", "The values leave out spin–orbit coupling.", "The remaining notes are on the crystal's structure and ground state.", "r²SCAN leaves the 4f electron of trivalent Ce at the Fermi level, which can make an insulator a metal. A partly filled 4f shell has several states in r²SCAN, and a calculation can end in one that is up to 0.1 eV per atom above the lowest.", "r²SCAN can give a metal moments that are too large, or that the real one lacks, and can choose the wrong order."], "caution": "The crystal's structure or ground state is in some doubt; see the notes after the results.", "structure": {"cell": {"a": 9.356}, "sites": [["Ce", "2a", 0, 0, 0], ["Os", "8c", 0.25, 0.25, 0.25], ["Sb", "24g", 0, 0.1565, 0.3393]], "relaxed_in": "r²SCAN", "starting_structure": "a calculated one from the Materials Project"}, "values": {"mean_charges_e": {"Ce": 1.56, "Os": -0.71, "Sb": 0.11}, "mean_basin_volumes_Å3": {"Ce": 23.0, "Os": 21.7, "Sb": 25.0}}, "ground_state": {"method": "r²SCAN", "program": "our DFT code", "energy_above_hull_meV_per_atom": 0, "magnetic_order": "ferrimagnetic", "kind_of_order_is_decided_in_this_method": false}, "notes_on_the_results": {"notes": ["The remaining notes are on the crystal's structure and ground state.", "The magnetic order is undecided, since the states that were compared may fill their orbitals differently."]}, "run_times": {"this_property": ["Our DFT code, r²SCAN single point with Bader charges (17 atoms, 6×6×6 k-mesh, spin-polarised): 5.9 min on 16 vCPUs (AMD EPYC)."]}}